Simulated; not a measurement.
{"series": "Decomposition of MOCl3 in the gas", "what_changes": "the metal M", "about": "These values are gathered from the members' own records, and the series may have further members that aren't given here. A pair of members is compared in the methods that have both. The methods disagree on it if two put it in opposite orders, each by more than any stated margin, and it's otherwise too close to tell if one is within that margin. Signs are counted likewise. A percentage is null where the mean size is within the margin. Agreement between methods doesn't show that they're right.", "quantities": [{"quantity": "log10 of the forward rate per second of the first step of decomposition, or of a ceiling on it, at 300 °C", "methods_and_checks": ["Single points in Gaussian bases in the DFT code, on PBE0-D3(BJ) structures, for the single steps that a search with the learned potential OrbMol-v2 found likeliest. Saddles have transition-state theory's rates, and bonds that break without one a ceiling, from rejoining at every collision. The rates are for 10 Pa of the vapour in 100 Pa of N2, and are forward ones alone, so less is lost where the products rejoin. Surfaces, chains and routes of several steps aren't counted, and can be far faster. Against 5 measured rates of silanes' and aluminium alkyls' eliminations at high pressure, the rates were off by a mean factor of 18.1 in ωB97M-V, 19.8 in PBE0-D3(BJ) and 86.0 in r²SCAN-D4. As free-energy barriers, in ωB97M-V, 8 differences between them of over 0.2 eV (0.68 on average) were 29% off, and 100% had the right sign. So ωB97M-V missed our pass mark (tenfold, with differences under 50% off and 85% right in sign). No transition metal's rate was checked, nor the slowing at low pressure."], "members": [{"member": "NbOCl3", "note": "In ωB97M-V at 300 °C the fastest is NbOCl3 → NbOCl2 + Cl, which has only a ceiling. It's for single molecules, with no oligomer counted.", "ωB97M-V": -22.4, "PBE0-D3(BJ)": -23.0, "r²SCAN-D4": -24.1, "ωB97M(2)": -22.9, "CCSD(T)": -22.3}, {"member": "MoOCl3", "note": "In ωB97M-V at 300 °C the fastest is MoOCl3 → MoOCl2 + Cl, which has only a ceiling. Each channel is weighted by the share of the formula units that are in its reactant. Its own record has doubts.", "ωB97M-V": -13.0, "PBE0-D3(BJ)": -13.9, "r²SCAN-D4": -15.8, "ωB97M(2)": -13.9, "CCSD(T)": -12.8}, {"member": "WOCl3", "note": "In ωB97M-V at 300 °C the fastest is WOCl3 → WOCl2 + Cl, which has only a ceiling. It's for single molecules, with no oligomer counted. Its own record has doubts.", "ωB97M-V": -16.7, "PBE0-D3(BJ)": -17.0, "r²SCAN-D4": -18.2, "ωB97M(2)": -17.2, "CCSD(T)": -16.3}], "agreement": {"margin": 0.5, "all methods": {"on_each_member's_sign": {"agree": 3, "disagree": 0}, "on_each_pair's_order": {"agree": 3, "disagree": 0}}, "PBE0-D3(BJ) against ωB97M-V": {"on_each_member's_sign": {"agree": 3, "disagree": 0}, "on_each_pair's_order": {"agree": 3, "disagree": 0}, "mean_difference": -0.6, "mean_absolute_difference_as_percent_of_the_mean_size": 3.5, "mean_absolute_difference_in_changes_between_members_as_percent_of_their_mean_size": 6.4}, "r²SCAN-D4 against ωB97M-V": {"on_each_member's_sign": {"agree": 3, "disagree": 0}, "on_each_pair's_order": {"agree": 3, "disagree": 0}, "mean_difference": -2.0, "mean_absolute_difference_as_percent_of_the_mean_size": 11.5, "mean_absolute_difference_in_changes_between_members_as_percent_of_their_mean_size": 13.8}, "ωB97M(2) against ωB97M-V": {"on_each_member's_sign": {"agree": 3, "disagree": 0}, "on_each_pair's_order": {"agree": 3, "disagree": 0}, "mean_difference": -0.633, "mean_absolute_difference_as_percent_of_the_mean_size": 3.6, "mean_absolute_difference_in_changes_between_members_as_percent_of_their_mean_size": 4.3}, "CCSD(T) against ωB97M-V": {"on_each_member's_sign": {"agree": 3, "disagree": 0}, "on_each_pair's_order": {"agree": 3, "disagree": 0}, "mean_difference": 0.233, "mean_absolute_difference_as_percent_of_the_mean_size": 1.3, "mean_absolute_difference_in_changes_between_members_as_percent_of_their_mean_size": 3.2}}}]}